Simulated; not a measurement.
{"formula": "Ba2Ag2Au3", "space_group": "Cmcm", "property": "Mössbauer parameters", "of": {"nucleus": "197Au"}, "method": {"name": "r²SCAN", "program": "dft", "known_error": "Those of linear gold(I) were 11 to 38% too small, and those of square-planar gold(III) up to 1.9 mm/s off, most of all where the measured one is near zero."}, "notes": ["Spin–orbit coupling is left out, which can move the gradients at and beside Au. In our tests it moved some heavy elements' by next to nothing, and Bi's in Bi₂Se₃ by over half.", "The line was fitted to shifts from −1.47 to +2.45 mm/s, so one outside that range may be further off."], "values": {"sites": {"Au1": {"isomer_shift_mm_per_s": null, "quadrupole_splitting_mm_per_s": 2.52, "Vzz_1e21_V_per_m2": 23.8, "asymmetry": 0.07, "Vzz_axis": "along b"}, "Au2": {"isomer_shift_mm_per_s": null, "quadrupole_splitting_mm_per_s": 3.16, "Vzz_1e21_V_per_m2": 28.5, "asymmetry": 0.51, "Vzz_axis": "along a"}}}, "structure": {"cell": {"a": 4.601, "b": 20.601, "c": 7.864}, "sites": [["Ba", "4c", 0, 0.0618, 0.25], ["Ba", "4c", 0, 0.8407, 0.25], ["Ag", "8f", 0, 0.309, 0.5615], ["Au", "4c", 0, 0.2244, 0.25], ["Au", "8f", 0, 0.4382, 0.0681]], "relaxed_in": "r²SCAN", "starting_structure": "a calculated one from the Alexandria database"}, "ground_state": {"method": "r²SCAN", "program": "dft", "energy_above_hull_meV_per_atom": 30, "magnetic_order": "none"}, "notes_on_the_results": {"notes": ["The parameters are for atoms at rest. Velocities are for the γ ray of 77.3 keV. The splitting has the sign of eQVzz, for the ground level's tabulated quadrupole moment Q of +547 mb (Stone, IAEA, INDC(NDS)-0833, 2021). A site's number counts its element's sites in the structure's order.", "At Au1 the isomer shift comes out as +4.83 mm/s.", "At Au2 the isomer shift comes out as +6.00 mm/s.", "By Löwdin's projections in the DFT code, Au1's d orbitals hold 9.76 electrons, and dxy + dx²−y² − (dxz + dyz)/2 − dz² is +0.01, with z along the axis of Vzz; Au2's d orbitals hold 9.74 electrons, and dxy + dx²−y² − (dxz + dyz)/2 − dz² is 0.00, with z along the axis of Vzz. These counts move charge from anions to cations, so they compare only between sites with like neighbours, and to about 0.03 electron. A positive imbalance makes Vzz more positive, but uneven p orbitals, which aren't counted, often outweigh it.", "The isomer shift is against a source in Pt, from the density at the nucleus by a straight line that is fitted to the measured shifts of 12 sites. It misses those by nearly a fifth of their range, so the shift isn't given as a value."]}, "run_times": {"this_property": ["r²SCAN single point with electric field gradients (14 atoms, 600 k-points): 2.2 min on 4 vCPUs (Intel Xeon).", "r²SCAN single point with electric field gradients on a coarser k-mesh as a check (14 atoms, 240 k-points): 63 s on 4 vCPUs (Intel Xeon).", "r²SCAN single point (14 atoms, 240 k-points): 29 s on 16 vCPUs (Intel Xeon).", "Together these used 21 vCPU-minutes."]}}